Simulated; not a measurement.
{"material": "amorphous Si₇₉Al₂₁ oxynitride with 78% N", "family": "silicate glasses and oxynitrides", "design": {"base": "Si", "second": "Al", "second_percent": 21, "third": null, "third_percent": 0, "fourth": null, "fourth_percent": 0, "nitrogen": 78}, "nominal_atomic_percent": {"Al": 8.89, "N": 45.0, "O": 12.69, "Si": 33.43}, "method": "One cell of this glass, which learned potentials quenched from the melt and DFT then relaxed. One cell's values scatter about the glass's. Springs kept the hot anions from pairing. So fast a quench leaves more disorder than a real glass has, and the composition may really crystallise or unmix. VASP then calculated the cells in r²SCAN+rVV10 at one k-point, without spin. A cell counts as relaxed if no force is over 0.15 eV/Å. A learned potential proposes how the ions follow a strain or a field, and directions in which it slides are pinned. That can leave one cell's modulus a fifth too high. The moduli are Voigt's averages, an upper bound. Neighbours are counted within 1.32 times the cation's usual distance to its three nearest anions, and their means are over the cations. The mean bond length averages each kind of bond's median. The formation energy is from the elements' crystals and molecules, whose runs had their own cutoff and k-meshes, with no correction. The electrons' responses are plain r²SCAN's. The spectrum is of independent electrons on a finer mesh, with the empty bands raised by HSE06's shift. Tauc's line is fitted where α is 30,000 to 200,000 per cm, and no gap is given where it ends well below the cells' lowest transitions. The index is at 633 nm, from ε∞ in a finite field, with that spectrum's dispersion.", "check_against_measurements": {"summary": "Against measurements on dense films and bulk glasses of oxides and oxynitrides, this method's mean error, and its root-mean-square error in a change, were: density 1% low and 5% (45 cases); Young's modulus 18% low and 21% (29 cases); index 1% high and 3% (34 cases); dielectric constant κ 3% low and 37% (76 cases); Tauc gap 13% low and 23% (31 cases, and 1 with no value). Over amorphous materials of all sorts, they were 1% high and 2% for 50 bond lengths, and 1% high and 13% for 53 coordination numbers. No formation energy or thermal conductivity was compared.", "properties": {"density": {"bar": "met", "least_change_taken_as_resolved": "12%"}, "Young's modulus": {"bar": "missed, with an error in a change of 21% (23% among films), against a bar of 11% and 64% for predicting no change", "least_change_taken_as_resolved": "26%"}, "refractive index": {"bar": "missed, with an error in a change of 4.1% among films, against a bar of 3.5% and 19% for predicting no change", "least_change_taken_as_resolved": "7%"}, "dielectric constant κ": {"bar": "missed, with an error in a change of 37% (45% among films), against a bar of 15% and 90% for predicting no change", "least_change_taken_as_resolved": "45%"}, "Tauc gap": {"bar": "missed, with an error in a change of 23%, against a bar of 9% and 39% for predicting no change", "least_change_taken_as_resolved": "26%"}, "mean bond length": {"bar": "missed, with an error in a change of 2.7% among films, against a bar of 2% and 22% for predicting no change", "least_change_taken_as_resolved": "4%"}, "mean coordination number": {"bar": "missed, with an error in a change of 13% (15% among films), against a bar of 10% and 69% for predicting no change", "least_change_taken_as_resolved": "17%"}}}, "atoms_in_the_cell": {"Al": 9, "N": 45, "O": 14, "Si": 34}, "density_g_per_cm3": 2.998, "youngs_modulus_gpa": 222.488, "mean_coordination": 4.047, "mean_bond_length_angstrom": 1.753, "formation_energy_ev_per_atom": -1.536, "static_dielectric_constant": 8.112, "refractive_index": 1.935, "tauc_gap_ev": 4.672, "bulk_modulus_gpa": 146.874, "shear_modulus_gpa": 89.171, "electronic_dielectric_constant": 3.651, "hse06_gap_between_levels_at_gamma_ev": 4.207, "failures": [], "structure_from_the_learned_potential": {"cubic_cell_side_angstrom": 10.446, "positions_angstrom": {"Al": [[8.089, 8.499, 4.413], [9.701, 0.433, 5.255], [7.596, 5.854, 9.967], [2.877, 8.787, 8.324], [4.416, 7.124, 5.981], [6.088, 0.102, 10.339], [4.001, 6.656, 2.088], [0.92, 3.209, 3.071], [0.685, 7.442, 3.636]], "N": [[2.253, 9.869, 9.819], [8.348, 10.401, 3.85], [1.589, 6.484, 0.075], [0.32, 5.109, 6.663], [4.994, 8.201, 1.984], [5.224, 0.67, 6.178], [2.193, 6.501, 2.862], [9.404, 5.845, 9.259], [3.137, 2.142, 7.377], [2.928, 0.628, 4.91], [9.764, 9.262, 6.217], [4.394, 8.655, 4.913], [2.01, 9.864, 7.128], [2.78, 9.614, 2.751], [2.067, 1.869, 2.472], [7.073, 8.983, 5.89], [7.089, 9.951, 1.478], [4.706, 8.475, 7.396], [2.947, 6.056, 5.841], [5.348, 0.397, 3.345], [7.486, 6.941, 3.604], [8.49, 6.991, 6.966], [6.343, 6.375, 8.588], [2.642, 2.266, 10.161], [9.547, 8.295, 3.036], [2.6, 4.892, 8.469], [1.53, 8.461, 4.875], [4.45, 3.283, 1.782], [4.169, 5.593, 0.506], [8.055, 4.557, 7.12], [7.232, 1.392, 9.721], [6.154, 2.756, 7.652], [10.038, 6.25, 1.499], [6.85, 4.228, 0.022], [4.502, 5.476, 3.558], [10.122, 0.564, 9.112], [9.679, 3.485, 3.992], [1.503, 4.084, 1.526], [6.715, 4.305, 3.502], [0.271, 10.326, 1.388], [7.588, 7.095, 0.922], [1.707, 4.184, 4.419], [8.746, 1.74, 7.393], [5.888, 8.79, 9.942], [5.938, 6.093, 5.795]], "O": [[10.193, 6.154, 4.33], [4.617, 2.806, 4.488], [4.414, 0.33, 0.838], [7.56, 2.06, 2.639], [0.781, 2.966, 8.353], [4.885, 3.106, 9.693], [7.996, 9.577, 8.337], [10.287, 8.435, 9.944], [1.459, 7.449, 7.542], [7.532, 2.503, 5.229], [4.627, 0.65, 8.9], [3.667, 7.344, 9.146], [0.334, 0.247, 3.749], [0.606, 1.4, 6.305]], "Si": [[8.325, 8.684, 7.0], [10.388, 1.709, 7.863], [6.321, 5.848, 4.165], [4.547, 1.193, 4.655], [0.15, 4.716, 4.935], [8.637, 6.956, 2.266], [9.612, 9.936, 2.668], [7.986, 3.165, 3.787], [4.836, 1.648, 7.518], [5.448, 9.399, 6.092], [2.914, 9.347, 4.483], [1.852, 5.78, 7.095], [2.268, 0.935, 6.436], [7.029, 6.004, 7.064], [6.507, 2.924, 9.375], [3.007, 5.968, 9.781], [2.383, 3.144, 8.636], [4.414, 9.778, 2.262], [1.539, 0.328, 2.52], [7.618, 2.932, 6.789], [1.241, 5.715, 1.576], [5.36, 7.726, 8.803], [3.339, 0.693, 10.016], [5.151, 4.199, 0.457], [5.065, 3.802, 3.278], [0.96, 8.724, 6.424], [2.736, 2.924, 1.333], [9.383, 5.614, 7.569], [6.46, 8.357, 1.046], [7.022, 0.515, 2.849], [8.406, 0.648, 8.758], [10.353, 6.818, 10.27], [0.543, 9.907, 10.158], [2.81, 5.464, 4.251]]}}, "structure_relaxed_by_dft": {"cubic_cell_side_angstrom": 10.436, "positions_angstrom": {"Al": [[8.078, 8.493, 4.39], [9.686, 0.442, 5.243], [7.588, 5.852, 9.953], [2.87, 8.778, 8.318], [4.414, 7.123, 5.98], [6.064, 0.103, 10.31], [3.99, 6.658, 2.09], [0.92, 3.198, 3.07], [0.684, 7.435, 3.653]], "N": [[2.252, 9.849, 9.821], [8.338, 10.391, 3.843], [1.59, 6.478, 0.08], [0.326, 5.104, 6.665], [4.991, 8.192, 1.977], [5.221, 0.67, 6.17], [2.192, 6.499, 2.87], [9.394, 5.826, 9.255], [3.134, 2.142, 7.368], [2.927, 0.624, 4.905], [9.752, 9.26, 6.205], [4.395, 8.644, 4.9], [1.994, 9.869, 7.139], [2.772, 9.597, 2.744], [2.064, 1.862, 2.472], [7.075, 8.975, 5.87], [7.081, 9.941, 1.465], [4.705, 8.473, 7.383], [2.952, 6.052, 5.845], [5.344, 0.402, 3.335], [7.486, 6.924, 3.598], [8.482, 6.988, 6.976], [6.331, 6.366, 8.582], [2.638, 2.261, 10.152], [9.542, 8.28, 3.025], [2.604, 4.886, 8.471], [1.531, 8.452, 4.882], [4.452, 3.277, 1.78], [4.17, 5.595, 0.517], [8.046, 4.556, 7.101], [7.216, 1.394, 9.718], [6.148, 2.752, 7.644], [10.023, 6.226, 1.495], [6.844, 4.228, 0.017], [4.5, 5.472, 3.558], [10.111, 0.555, 9.099], [9.677, 3.472, 3.992], [1.513, 4.085, 1.542], [6.715, 4.305, 3.488], [0.263, 10.317, 1.383], [7.587, 7.09, 0.916], [1.715, 4.17, 4.415], [8.734, 1.758, 7.402], [5.878, 8.778, 9.928], [5.929, 6.089, 5.79]], "O": [[10.197, 6.135, 4.329], [4.61, 2.81, 4.487], [4.413, 0.334, 0.84], [7.556, 2.057, 2.624], [0.782, 2.962, 8.351], [4.865, 3.118, 9.673], [7.973, 9.579, 8.32], [10.269, 8.419, 9.934], [1.458, 7.442, 7.542], [7.523, 2.5, 5.217], [4.627, 0.647, 8.893], [3.663, 7.331, 9.122], [0.328, 0.246, 3.746], [0.598, 1.408, 6.289]], "Si": [[8.32, 8.68, 6.988], [10.374, 1.71, 7.856], [6.315, 5.842, 4.163], [4.542, 1.193, 4.648], [0.161, 4.699, 4.942], [8.63, 6.939, 2.26], [9.6, 9.924, 2.658], [7.981, 3.162, 3.774], [4.828, 1.649, 7.509], [5.454, 9.394, 6.075], [2.911, 9.332, 4.478], [1.856, 5.773, 7.099], [2.262, 0.938, 6.425], [7.019, 6.004, 7.058], [6.495, 2.922, 9.365], [3.01, 5.963, 9.778], [2.386, 3.138, 8.633], [4.407, 9.766, 2.262], [1.534, 0.324, 2.52], [7.606, 2.933, 6.779], [1.241, 5.712, 1.581], [5.354, 7.718, 8.788], [3.331, 0.689, 10.011], [5.148, 4.199, 0.46], [5.064, 3.799, 3.274], [0.955, 8.726, 6.428], [2.732, 2.917, 1.333], [9.375, 5.608, 7.564], [6.452, 8.348, 1.036], [7.017, 0.515, 2.835], [8.395, 0.653, 8.758], [10.342, 6.802, 10.262], [0.539, 9.894, 10.147], [2.807, 5.457, 4.259]]}}, "run_times": ["melt and quench on the learned potential PET-MAD-S 1.6 (with VASP's single points, to correct its pressure), 6 runs (97 to 104 atoms): 2,746 to 5,376 s each on 4 vCPUs (AMD EPYC, Intel Xeon).", "r²SCAN+rVV10 relaxation in VASP, 6 runs (97 to 104 atoms): 244 to 735 s each on 16 vCPUs (AMD EPYC).", "r²SCAN response to a field in VASP, 3 runs (99 to 104 atoms): 413 to 783 s each on 16 vCPUs (AMD EPYC, Intel Xeon).", "r²SCAN+rVV10 force constants in VASP, 3 runs (99 to 104 atoms): 445 to 801 s each on 16 vCPUs (AMD EPYC).", "r²SCAN+rVV10 elastic constants in VASP, 6 runs (97 to 104 atoms): 750 to 3,866 s each on 16 vCPUs (AMD EPYC).", "HSE06 levels in VASP, 4 runs (99 to 104 atoms): 73 to 2,013 s each on 16 vCPUs (AMD EPYC, Intel Xeon).", "r²SCAN optical spectrum in VASP, 4 runs (99 to 104 atoms): 345 to 750 s each on 16 vCPUs (AMD EPYC, Intel Xeon).", "r²SCAN response to a field in VASP, with no result: 80 s on 16 vCPUs (AMD EPYC)."]}